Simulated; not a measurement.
{"formula": "HfCoIrGa", "space_group": "F-43m", "property": "Mössbauer parameters", "of": {"nucleus": "193Ir"}, "method": {"name": "r²SCAN", "program": "dft", "known_error": "These runs use the DFT code's usual PAW data, as the ground state did."}, "notes": ["The hyperfine field rests on the calculated magnetic order, leaves out its orbital and dipolar parts, which can be as large, and isn't given as a value. It has hardly been tested at this nucleus, and may be several times off.", "Spin–orbit coupling is left out, which can move the gradients at and beside Hf and Ir. In our tests it moved some heavy elements' by next to nothing, and Bi's in Bi₂Se₃ by over half.", "The gradients are those of the magnetic state, whose order, uneven filling of the orbitals or slight distortion can give a site a gradient or an asymmetry that the structure's symmetry forbids.", "The remaining notes are on the crystal's structure and ground state.", "r²SCAN can give a metal moments that are too large, or that the real one lacks, and can choose the wrong order."], "values": {"sites": {"Ir": {"isomer_shift_mm_per_s": 0.79, "quadrupole_splitting_mm_per_s": -0.13, "Vzz_1e21_V_per_m2": -0.82, "asymmetry": 0, "Vzz_axis": "along ⟨100⟩", "contact_hyperfine_field_T": null}}}, "structure": {"cell": {"a": 6.192}, "sites": [["Hf", "4a", 0, 0, 0], ["Co", "4c", 0.25, 0.25, 0.25], ["Ir", "4d", 0.75, 0.75, 0.75], ["Ga", "4b", 0.5, 0.5, 0.5]], "relaxed_in": "r²SCAN", "starting_structure": "a calculated one from the Alexandria database"}, "ground_state": {"method": "r²SCAN", "program": "dft", "energy_above_hull_meV_per_atom": 0, "magnetic_order": "antiferromagnetic"}, "notes_on_the_results": {"notes": ["The parameters are for atoms at rest. Velocities are for the γ ray of 73 keV. The splitting has the sign of eQVzz, for the ground level's tabulated quadrupole moment Q of +751 mb (Stone, IAEA, INDC(NDS)-0833, 2021).", "At Ir, a coarser mesh of k-points changes the quadrupole splitting by 0.01 mm/s.", "At Ir the calculation gives a contact hyperfine field of size 24.3 T.", "By Löwdin's projections in the DFT code, Ir's d orbitals hold 8.04 electrons, and dxy + dx²−y² − (dxz + dyz)/2 − dz² is −0.01, with z along the axis of Vzz. These counts move charge from anions to cations, so they compare only between sites with like neighbours, and to about 0.03 electron. A positive imbalance makes Vzz more positive, but uneven p orbitals, which aren't counted, often outweigh it.", "The isomer shift is against Ir metal, from the density at the nucleus by a straight line that is fitted to the measured shifts of 7 sites. So few sites make the known error itself unsure, and five of them are complex ions, which we calculated in salts of our own choice.", "The structure's symmetry would allow no gradient at Ir, but the magnetic order, or a distortion too slight to be shown, breaks that symmetry."]}, "run_times": {"this_property": ["r²SCAN single point with electric field gradients (8 atoms, 3,380 k-points, spin-polarised): 76 s on 16 vCPUs (Intel Xeon).", "r²SCAN single point with electric field gradients on a coarser k-mesh as a check (8 atoms, 1,694 k-points, spin-polarised): 2.5 min on 4 vCPUs (Intel Xeon).", "r²SCAN single point (8 atoms, 720 k-points, spin-polarised): 64 s on 4 vCPUs (AMD EPYC).", "Together these used 35 vCPU-minutes."]}}